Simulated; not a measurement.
{"material": "amorphous SiO₂", "defect": "Zn in place of Si", "method": "These results are calculated by density functional theory, in the hybrid HSE06 unless a key names another functional. The film is modelled by 6 periodic cells, with no surface, which were chosen from 12 for a low energy, a wide gap and few dangling bonds. First the learned potential PET-MAD-S 1.6 quenched them from the melt at about 80 K/ps, with springs to keep hot anions from pairing. r²SCAN then aged each by keeping whichever of over 100 local disturbances lowered it, and r²SCAN+rVV10 relaxed it to zero stress. Plain r²SCAN then relaxed its atoms once more. Each site is a random Si atom of a cell. The film only relaxes about the defect, and isn't melted or annealed with it, so an impurity that was there during growth may be bonded otherwise. Our plane-wave PAW DFT code relaxed each charge at fixed volume and spin, first in r²SCAN (500 eV) from distorted starts and from the neighbouring charges' structures, and then in HSE06 (450 eV) from the best of those, at the k-point (¼, ¼, ¼), with Γ too for the band edges. Spin–orbit coupling and zero-point motion are left out. Charged cells have Kumagai and Oba's correction, and vertical levels that of Gake et al., both in our own code, with the film's dielectric constants from perturbation theory in r²SCAN, at Γ in one to three of its cells. A carrier that is trapped away from the defect gets a point charge of its own, even in a neutral cell. Where such a neutral has one pair and no spin, the defect's point charge is shifted by the dipole of the ions' moves. With a distant carrier the correction is rough, and can be off by more than the error stated below.", "known_error": "In our tests, mostly on vacancies, H and main-group guests in oxides and nitrides, a site's thermodynamic level in HSE06 moved by 0.05 eV in VASP at the same structures (root mean square), by 0.2 in a cell four times as large, and by 0.2 with 60% more starts, which moved a mean of six sites by 0.1. Most hardly moved, and a few by 1 eV or more. Those starts moved HSE06's vertical levels by 0.4 eV, and formation energies in both HSE06 and r²SCAN by 0.2, apart from two sites in Si₃N₄. Where we compared them, HSE06's gaps of such cells lay from about 1.5 eV under measured ones (SiO₂ and AlN) to about 1 over (Nb₂O₅), so whether a level near an edge is in a real film's gap isn't settled.", "check_against_measurements": "In HSE06, eleven vertical levels in amorphous oxides were 0.9 eV from measured absorption, photoemission and detrapping energies (root mean square), which misses our bar of 0.6, though an absorption also has the attraction that these leave out. The error in a change was 1.2 eV, against 2.1 for predicting none. HSE06's thermodynamic levels in two silicate glasses failed against redox potentials in melts: under 80% of pairs were in order, and changes were worse than predicting none. A melt compensates each charge and these cells don't, and the errors follow the defect's charge, by about 1 eV for each unit.", "warnings": ["Some of these results are doubtful; see the notes after them."], "definitions": "A level is the Fermi level at which two relaxed charges are equal in energy, whatever barrier lies between them. A vertical level keeps the atoms of its first charge, and has no attraction between electron and hole. Each method's edges are its own highest filled and lowest empty levels of the same cell with nothing added. They can be tail states, and they and the film's own traps can lie on the miscoordinated atoms that a fast quench leaves. U is the level at which a charge gains an electron less that at which it loses one. It is given only at sites where every carrier is on or beside the defect, and the spin on the Zn changes in both steps with no bond between anions made or broken, so its mean needn't be the difference of the mean levels. A carrier counts as spread if under about half of it lies in a sphere of 15 atoms' volume. So small a cell can't hold a shallow, hydrogen-like state. A state with no unpaired electron is spin-restricted. Each method has its own state of each charge, which is the lowest that it found before any correction, except that one with a spread carrier has to be 0.7 eV lower to count, and one with a carrier trapped elsewhere 0.5 eV. Charges that weren't tried can be lower, as the film itself can trap further carriers. A bond is any contact within 0.45 Å of the covalent radii's sum that no third atom bridges at over 80°. But two cations, or two anions, that have two N or O neighbours in common count as bonded only if they share a filled orbital near the gap. Formation energies have the Fermi level at the method's own valence edge, and exchange atoms with hcp Zn and Si. They leave out what the glass itself gained, where undoing the defect shows a gain. If the Zn held all the change, its formal valence would be the charge plus 4. An atom's spin or share is that in its Voronoi cell. Where a state lists contacts between the film's cations, two that have an N or O neighbour in common appear only if they share a filled orbital near the gap. A real bond can be missing from that list.", "charges_tried": ["0", "−1", "−2"], "site": "6 of 6", "place_angstrom": [10.57, 10.74, 1.59], "bonds_of_the_Si_that_was_there_in_r2scan": "O at 1.61, O at 1.62, O at 1.66, O at 1.67 Å", "the_host_cells_atoms_by_number_of_bonds_in_r2scan": {"O": {"2": 72}, "Si": {"4": 36}}, "structure_before_relaxing_made_from_the_r2scan_host": {"lattice_angstrom": [[11.895, -0.315, -0.535], [-0.315, 11.763, -0.245], [-0.535, -0.245, 11.568]], "positions_angstrom": {"O1": [7.01, 2.31, 7.44], "O2": [3.79, 7.68, 5.48], "O3": [6.27, 6.72, 5.61], "O4": [5.13, 6.77, 0.76], "O5": [3.93, 9.84, 2.13], "O6": [6.2, 2.15, 0.77], "O7": [4.77, 0.91, 2.58], "O8": [8.99, 0.63, 6.83], "O9": [10.83, 5.07, 5.82], "O10": [11.4, 1.51, 8.77], "O11": [4.18, 3.23, 3.4], "O12": [0.66, 2.2, 5.0], "O13": [10.05, 10.08, 6.47], "O14": [0.04, 6.63, 8.41], "O15": [2.13, 10.5, 0.28], "O16": [8.41, 5.44, 6.81], "O17": [2.08, 1.24, 6.97], "O18": [3.14, 10.77, 6.29], "O19": [2.69, 3.73, 0.5], "O20": [10.22, 3.77, 8.01], "O21": [8.09, 3.7, -0.16], "O22": [11.34, 9.87, 0.41], "O23": [8.19, 1.07, -0.55], "O24": [7.39, 6.51, 1.95], "O25": [7.14, 1.1, 5.07], "O26": [2.71, 5.65, 10.67], "O27": [1.07, 5.8, 0.58], "O28": [11.13, 7.71, 5.82], "O29": [10.66, 0.18, 4.89], "O30": [2.34, 1.82, 2.39], "O31": [4.39, 5.68, 4.0], "O32": [10.57, 6.44, 10.13], "O33": [2.72, 7.92, 7.86], "O34": [10.15, 0.17, 10.63], "O35": [3.76, 1.35, 0.21], "O36": [8.92, 3.07, 5.81], "O37": [5.31, 3.92, 5.64], "O38": [3.78, 5.61, 7.1], "O39": [8.96, 4.37, 2.26], "O40": [5.44, 11.28, 0.52], "O41": [9.53, -0.34, 1.28], "O42": [0.64, 4.11, 9.96], "O43": [2.88, 8.02, 0.55], "O44": [6.59, 4.36, 3.34], "O45": [10.07, 8.13, 8.19], "O46": [5.7, 10.63, 5.77], "O47": [10.46, 4.79, 0.2], "O48": [4.04, 7.93, 10.1], "O49": [5.84, 2.22, 9.77], "O50": [2.49, 10.02, 9.41], "O51": [0.55, 3.34, 7.46], "O52": [8.44, 6.0, 4.28], "O53": [2.68, 3.6, 5.96], "O54": [6.37, 9.0, 1.28], "O55": [4.45, 3.1, 7.88], "O56": [3.46, 1.0, 4.77], "O57": [0.42, 8.62, 10.13], "O58": [10.0, 2.28, 0.91], "O59": [5.52, 7.82, 3.32], "O60": [1.1, 1.72, 0.12], "O61": [11.25, 7.17, 1.14], "O62": [8.12, 10.59, 4.76], "O63": [6.15, 10.86, 3.13], "O64": [8.51, 7.96, 6.07], "O65": [1.36, 9.08, 2.39], "O66": [5.13, 0.51, 7.88], "O67": [4.7, 9.65, 8.07], "O68": [0.16, 11.23, 9.79], "O69": [-0.16, 0.5, 3.05], "O70": [0.94, 11.39, 4.85], "O71": [10.65, 9.41, 2.6], "O72": [1.41, 6.48, 6.14], "Si73": [6.69, 2.12, 11.11], "Si74": [2.58, 0.16, 5.86], "Si75": [11.22, 7.31, 8.96], "Si76": [-0.22, 8.99, 2.05], "Si77": [2.59, 9.38, 1.37], "Si78": [11.45, 6.03, 0.0], "Si79": [4.05, 4.07, 6.67], "Si80": [5.48, 10.26, 1.8], "Si81": [9.93, 8.48, 6.62], "Si82": [5.12, 0.99, 1.01], "Si83": [1.14, 10.05, 10.3], "Si84": [6.65, 11.24, 4.6], "Si85": [9.39, 3.79, 0.82], "Si86": [8.01, 1.81, 6.27], "Si87": [7.88, 6.53, 5.71], "Si88": [9.61, 0.86, 0.18], "Si89": [4.62, 10.83, 6.95], "Si90": [1.51, 4.69, 11.2], "Si91": [9.32, 11.23, 5.64], "Si92": [5.01, 7.03, 4.63], "Si93": [6.11, 7.49, 1.82], "Si94": [2.91, 6.91, 6.63], "Si95": [7.85, 5.31, 2.94], "Si96": [2.47, 2.16, 0.8], "Si97": [-0.25, 3.35, 8.85], "Si98": [0.13, 0.71, 4.62], "Si99": [1.46, 2.62, 6.36], "Si100": [9.59, 4.33, 6.61], "Si101": [5.17, 4.27, 4.07], "Si102": [5.61, 2.02, 8.21], "Si103": [-0.3, 0.79, 10.53], "Si104": [3.52, 8.88, 8.88], "Si105": [3.64, 1.73, 3.36], "Si106": [3.45, 6.96, 11.27], "Si107": [-0.07, 6.61, 6.78], "Zn108": [10.57, 10.74, 1.59]}}, "gap_in_hse06_ev": 7.48, "gap_in_r2scan_ev": 6.37, "levels": [{"charges": "0/−1", "above_valence_edge_in_hse06_ev": 2.78, "below_conduction_edge_in_hse06_ev": 4.7, "above_valence_edge_in_r2scan_ev": 1.55, "notes_on_hse06": ["Here the spin changes on the atoms beside the Zn, and hardly on the Zn itself."]}, {"charges": "−1/−2", "above_valence_edge_in_hse06_ev": 4.57, "below_conduction_edge_in_hse06_ev": 2.92, "above_valence_edge_in_r2scan_ev": 3.85, "notes_on_hse06": ["Here the spin changes on the atoms beside the Zn, and hardly on the Zn itself."]}], "vertical_levels": [{"from_charge": "0", "to_charge": "−1", "above_valence_edge_in_hse06_ev": 7.88, "below_conduction_edge_in_hse06_ev": -0.4, "notes_on_hse06": ["Here it lies within the conduction band."]}, {"from_charge": "−1", "to_charge": "0", "above_valence_edge_in_hse06_ev": 1.22, "below_conduction_edge_in_hse06_ev": 6.26}, {"from_charge": "−1", "to_charge": "−2", "above_valence_edge_in_hse06_ev": 5.91, "below_conduction_edge_in_hse06_ev": 1.57}, {"from_charge": "−2", "to_charge": "−1", "above_valence_edge_in_hse06_ev": 3.52, "below_conduction_edge_in_hse06_ev": 3.97}], "states_in_hse06": [{"charge": "0", "unpaired_electrons": 0, "carriers": "on or beside the defect", "lowest_of_the_charges_tried_at_fermi_levels": "below 2.78 eV", "formation_energy_in_r2scan_ev": 7.83, "bonds_of_the_added_Zn": "O at 1.78, O at 1.78 Å", "new_bonds_between_anions": ["O69–O71 at 1.47 Å"], "other_minima": [{"uncorrected_energy_over_this_in_hse06_ev": 0.58, "unpaired_electrons": 2}, {"uncorrected_energy_over_this_in_hse06_ev": 1.32, "unpaired_electrons": 0}], "unpaired_electrons_tried_in_either_method": [0, 2], "starts": {"HSE06": 5, "r²SCAN": 21}, "largest_force_ev_per_angstrom": 0.022, "relaxed_positions_of_atoms_that_moved_over_0.15_angstrom": {"O1": [6.92, 2.4, 7.25], "O2": [3.63, 7.63, 5.43], "O3": [6.06, 6.61, 5.63], "O4": [5.04, 6.88, 0.79], "O5": [4.06, 10.01, 1.87], "O6": [6.52, 2.24, 0.59], "O7": [5.09, 1.15, 2.53], "O9": [10.71, 5.18, 5.87], "O10": [11.19, 1.54, 8.88], "O11": [3.93, 3.25, 3.33], "O12": [0.52, 1.68, 5.01], "O13": [9.43, 9.95, 7.11], "O14": [-0.07, 6.57, 8.53], "O15": [2.13, 10.6, 0.07], "O16": [8.23, 5.28, 6.86], "O17": [2.18, 1.11, 6.89], "O18": [3.47, 10.81, 6.28], "O19": [2.93, 3.63, 0.31], "O21": [8.19, 4.05, -0.21], "O22": [11.13, 9.29, 0.43], "O23": [8.5, 1.57, -1.01], "O27": [1.15, 5.46, 0.74], "O28": [10.86, 7.82, 6.15], "O29": [11.04, -0.43, 5.66], "O30": [2.52, 1.57, 2.15], "O31": [4.25, 5.7, 3.87], "O32": [10.93, 6.51, 10.5], "O34": [10.33, 0.17, 10.91], "O35": [4.11, 1.31, 0.1], "O37": [5.04, 3.91, 5.56], "O38": [3.46, 5.5, 7.02], "O39": [8.8, 4.31, 2.37], "O40": [5.83, 11.39, 0.58], "O41": [9.07, 0.11, 1.17], "O44": [6.42, 4.31, 3.35], "O45": [9.82, 7.83, 8.54], "O46": [6.0, 10.72, 5.96], "O47": [10.47, 5.14, 0.61], "O49": [5.92, 2.67, 9.64], "O50": [2.49, 10.09, 9.23], "O51": [0.39, 3.04, 7.4], "O52": [8.25, 5.96, 4.36], "O53": [2.42, 3.46, 5.86], "O55": [4.28, 3.01, 7.76], "O56": [3.51, 0.88, 4.6], "O57": [0.43, 8.69, 9.9], "O58": [10.09, 2.55, 0.82], "O60": [1.41, 1.65, -0.14], "O61": [11.86, 7.1, 1.61], "O62": [8.29, 10.63, 4.77], "O64": [8.24, 7.81, 6.34], "O65": [1.54, 9.51, 2.37], "O66": [5.29, 0.55, 8.1], "O67": [4.83, 9.67, 8.17], "O68": [0.06, 11.22, 9.62], "O69": [-0.47, -0.62, 3.59], "O70": [1.22, 11.01, 4.97], "O71": [11.12, 9.38, 3.07], "O72": [1.2, 6.7, 6.2], "Si73": [6.87, 2.47, 10.89], "Si74": [2.79, 0.06, 5.81], "Si75": [11.21, 7.25, 9.13], "Si76": [0.0, 9.04, 2.23], "Si77": [2.65, 9.58, 1.22], "Si78": [11.73, 6.06, 0.36], "Si79": [3.78, 3.98, 6.57], "Si80": [5.65, 10.32, 1.79], "Si81": [9.59, 8.35, 7.03], "Si82": [5.48, 1.09, 0.96], "Si83": [1.13, 10.11, 10.1], "Si84": [6.79, 11.24, 4.64], "Si85": [9.39, 4.01, 0.9], "Si87": [7.67, 6.4, 5.81], "Si88": [9.61, 1.16, 0.1], "Si89": [4.86, 10.89, 7.09], "Si91": [9.26, 11.09, 5.99], "Si92": [4.86, 7.01, 4.6], "Si95": [7.69, 5.26, 3.01], "Si96": [2.75, 2.05, 0.61], "Si98": [0.17, 0.06, 4.99], "Si99": [1.32, 2.35, 6.29], "Si101": [4.95, 4.27, 3.99], "Si105": [3.73, 1.67, 3.22], "Si107": [-0.25, 6.72, 6.92], "Zn108": [9.89, 10.51, 0.82]}}, {"charge": "−1", "unpaired_electrons": 1, "carriers": "on or beside the defect", "lowest_of_the_charges_tried_at_fermi_levels": "above 2.78 eV and below 4.57 eV", "formation_energy_in_r2scan_ev": 9.38, "correction_included_in_hse06_ev": 0.42, "bonds_of_the_added_Zn": "O at 1.86, O at 1.89, O at 2.00, O at 2.01 Å", "atoms_with_most_spin": [{"atom": "O22", "spin": 0.51, "from_the_added_atom_angstrom": 2.0, "bonds": "Si at 1.62, Zn at 2.01 Å"}, {"atom": "O71", "spin": 0.45, "from_the_added_atom_angstrom": 2.0, "bonds": "Si at 1.61, Zn at 2.00 Å"}], "unpaired_electrons_tried_in_either_method": [1], "starts": {"HSE06": 3, "r²SCAN": 12}, "largest_force_ev_per_angstrom": 0.015, "relaxed_positions_of_atoms_that_moved_over_0.15_angstrom": {"O6": [6.33, 2.13, 0.63], "O7": [4.93, 1.01, 2.53], "O13": [9.81, 10.02, 6.77], "O19": [2.92, 3.63, 0.33], "O22": [11.08, 9.3, 0.5], "O23": [8.31, 1.26, -0.89], "O27": [1.22, 5.58, 0.61], "O28": [11.05, 7.76, 5.99], "O29": [10.89, 0.05, 5.29], "O30": [2.45, 1.75, 2.28], "O32": [10.73, 6.37, 10.33], "O34": [10.21, 0.11, 10.79], "O35": [3.89, 1.24, 0.14], "O41": [9.02, -0.36, 1.1], "O45": [9.93, 7.94, 8.35], "O46": [5.82, 10.69, 5.84], "O47": [10.6, 4.63, 0.26], "O49": [5.86, 2.47, 9.69], "O58": [9.86, 2.21, 0.95], "O60": [1.22, 1.73, 0.03], "O61": [11.55, 6.81, 1.42], "O69": [-0.44, 0.52, 3.2], "O71": [10.75, 8.99, 2.8], "Si73": [6.78, 2.23, 10.97], "Si76": [-0.15, 8.71, 2.22], "Si78": [11.62, 5.85, 0.13], "Si81": [9.8, 8.42, 6.81], "Si82": [5.27, 0.98, 0.95], "Si90": [1.64, 4.59, 11.12], "Si91": [9.33, 11.21, 5.8], "Si96": [2.61, 2.09, 0.69], "Zn108": [10.1, 10.55, 1.73]}}, {"charge": "−2", "unpaired_electrons": 0, "lowest_of_the_charges_tried_at_fermi_levels": "above 4.57 eV", "formation_energy_in_r2scan_ev": 13.23, "correction_included_in_hse06_ev": 1.71, "bonds_of_the_added_Zn": "O at 1.90, O at 1.96, O at 2.00, O at 2.03 Å", "unpaired_electrons_tried_in_either_method": [0], "starts": {"HSE06": 2, "r²SCAN": 7}, "largest_force_ev_per_angstrom": 0.02, "relaxed_positions_of_atoms_that_moved_over_0.15_angstrom": {"O6": [6.32, 2.14, 0.65], "O7": [4.92, 1.01, 2.53], "O13": [9.9, 10.04, 6.67], "O19": [2.9, 3.66, 0.33], "O22": [11.29, 9.32, 0.33], "O23": [8.31, 1.26, -0.86], "O27": [1.19, 5.6, 0.58], "O29": [10.84, 0.11, 5.13], "O30": [2.45, 1.79, 2.28], "O32": [10.72, 6.39, 10.29], "O35": [3.89, 1.28, 0.14], "O41": [9.04, -0.33, 1.15], "O45": [9.99, 8.01, 8.32], "O47": [10.57, 4.68, 0.23], "O49": [5.86, 2.45, 9.7], "O60": [1.22, 1.74, 0.03], "O61": [11.52, 6.87, 1.4], "O69": [-0.33, 0.57, 3.06], "O71": [10.77, 9.02, 2.85], "Si73": [6.78, 2.24, 10.99], "Si76": [-0.21, 8.82, 2.19], "Si78": [11.6, 5.92, 0.13], "Si81": [9.86, 8.45, 6.77], "Si90": [1.62, 4.61, 11.12], "Si96": [2.6, 2.11, 0.69], "Zn108": [10.22, 10.49, 1.6]}}], "notes_on_the_results": {"warnings": ["HSE06 often shares a hole between two O in silica, as at five of our six sites of Al there, where spin resonance finds it on one."]}}